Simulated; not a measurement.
{"material": "I4/m Hf₅Te₄(110) on Pm-3m ScAl₃(100)", "family": "joints between two conductors", "design": {"substrate": "ScAl3", "film": "Hf5Te4", "fit": 1}, "method": "One abrupt interface between two stoichiometric slabs in vacuum, at 0 K, with the film strained to the substrate. Indices are on the axes of each space group's standard setting. Each crystal was relaxed beforehand in r²SCAN+rVV10 in VASP. The learned potential PET-MAD ranked its faces and endings, and with D3 chose the arrangement, and but for magnetic metals and some other magnets set the film's thinning and inner displacements and each slab's far face, which DFT holds as they are. r²SCAN+rVV10 in our DFT code (PAW, 480 eV, dipole correction) relaxed up to 6 Å on each side of the interface, and the same atoms of each slab alone, for up to three pairs of endings. The values are those of the pair with the highest work of separation less the cost of its two cuts, which is the potential's less what the bare slabs gain in DFT.", "check_against_measurements": {"summary": "The works were compared with published values for 30 pairs. The 6 pairs of solid elements, whose values rest on estimated surface energies, were 0.27 J/m² off (root mean square), but the 24 of a metal on a carbide, nitride or boride, mostly measured as liquid drops and then raised by 28% (the median by which the solid metals' calculated surface energies exceed their liquids' measured surface tensions), were 1.3 J/m² too high on average, and their differences hardly beat predicting none (1.15 against 1.26 J/m²). The work functions of 41 faces, nearly all of elements, were 0.31 eV off, and 0.11 eV too low on average. Works between other compounds, and the distance, are unchecked. About a fifth of the library was added after this comparison: most of its magnets, ordered alloys and semimetals, every crystal of over 24 atoms, and those with Pr, Nd or a noble gas.", "properties": {"work of separation": {"bar": "missed, with an error in a change of 1.18 J/m², against a bar of 0.45 and 1.44 for predicting no change", "least_change_taken_as_resolved": "1.45 J/m²"}, "contact potential": {"bar": "missed, with an error in a change of 0.41 eV, against a bar of 0.30 and 0.82 for predicting no change", "least_change_taken_as_resolved": "0.45 eV"}}}, "warnings": ["Nothing tests how far the two crystals would react in time, or whether this interface could be grown. Other faces, endings or oxygen contents can give very different values."], "substrate": {"formula": "ScAl3", "space_group": "Pm-3m", "lattice_lengths_A": [4.079, 4.079, 4.079], "face": "(100)", "cells_in_the_ending": 1, "outer_planes_before_relaxing": "Al₂, ScAl at 2.0 Å", "on_the_relaxed_bare_face": "each element's outermost atom lies at a depth of 0.0 Å for Al and 2.1 Å for Sc", "bare_work_function_eV": 4.43}, "film": {"formula": "Hf5Te4", "space_group": "I4/m", "lattice_lengths_A": [10.664, 10.664, 3.773], "face": "(110)", "cells_in_the_ending": 1, "outer_planes_before_relaxing": "HfTe, Te at 0.8 Å, Hf at 2.1 Å, Hf at 2.5 Å", "on_the_relaxed_bare_face": "each element's outermost atom lies at a depth of 0.0 Å for Te and 0.4 Å for Hf", "note": "The lattice lengths are the unstrained crystal's, and the bare levels the strained film's.", "bare_work_function_eV": 3.48}, "fit": "5 cells of Hf₅Te₄(110) on 8 of ScAl₃(100), with [1-13] along [012], in 133.1 Å² and 186 atoms; the film is strained by −3.2% and −3.3% in the plane and +2.6% along its normal", "values": {"work_of_separation_J_per_m2": 1.42, "shortest_distance_across_A": 2.77, "contact_potential_eV": -0.95}, "standard_errors": {}, "definitions": {"work_of_separation_J_per_m2": "The energy to part the interface into two relaxed slabs, with the film still strained.", "shortest_distance_across_A": "The shortest distance between an atom of the substrate and one of the film.", "contact_potential_eV": "The film's work function less the substrate's, on the bare faces that join."}, "search": ["the learned potential PET-MAD, with D3's dispersion, relaxed 32 placings of 2 pairs of endings, and has a work of separation of 1.60 J/m² for this one", "ScAl₃ ends, before relaxing and in one cell of its face, in Al₂, ScAl at 2.0 Å", "Hf₅Te₄ ends, before relaxing and in one cell of its face, in HfTe, Te at 0.8 Å, Hf at 2.1 Å, Hf at 2.5 Å"], "other_endings": ["in the same DFT with ScAl₃ ending in ScAl, Al₂ at 2.0 Å, which ranks 0.08 J/m² behind: contact potential −0.30 eV and work of separation 1.34 J/m², with a bare work function of 3.77 eV for ScAl₃ and Hf–Al nearest across (its joined cell's furthest atom, of Hf, moved 0.28 Å)"], "bonding": "shortest distance across 2.77 Å (Te–Al, the film's atom first); contacts within 1.17 times their covalent radii and 0.7 Å of both atoms' shortest: Te–Al 3.0 per nm² at 2.77–2.98 Å, Hf–Al 9.8 per nm² at 2.78–3.36 Å", "structure": {"cell_A": [[4.079, 8.159, 0.0], [-12.238, 8.159, 0.0], [0.0, 0.0, 40.32]], "symbols": "Sc Al Al Al Sc Al Al Al Sc Al Al Al Sc Al Al Al Sc Al Al Al Sc Al Al Al Sc Al Al Al Sc Al Al Al Sc Al Al Al Sc Al Al Al Sc Al Al Al Sc Al Al Al Sc Al Al Al Sc Al Al Al Sc Al Al Al Sc Al Al Al Sc Al Al Al Sc Al Al Al Sc Al Al Al Sc Al Al Al Sc Al Al Al Sc Al Al Al Sc Al Al Al Sc Al Al Al Te Hf Te Hf Hf Hf Te Hf Te Te Hf Te Hf Hf Hf Te Hf Te Te Hf Te Hf Hf Hf Te Hf Te Te Hf Te Hf Hf Hf Te Hf Te Te Hf Te Hf Hf Hf Te Hf Te Te Hf Te Hf Hf Hf Te Hf Te Te Hf Te Hf Hf Hf Te Hf Te Te Hf Te Hf Hf Hf Te Hf Te Te Hf Te Hf Hf Hf Te Hf Te Te Hf Te Hf Hf Hf Te Hf Te", "substrate_atoms": 96, "positions_from_the_learned_potential_A": [[-8.16, 8.16, 7.35], [-6.12, 10.2, 7.33], [-8.16, 10.2, 9.35], [-6.12, 8.17, 9.35], [-8.16, 8.16, 11.43], [-6.12, 10.2, 11.42], [-8.15, 10.2, 13.43], [-6.09, 8.16, 13.46], [-8.17, 8.15, 15.38], [-6.1, 10.17, 15.58], [-8.14, 10.17, 17.38], [-6.2, 7.94, 17.51], [-8.16, 12.24, 7.35], [-6.12, 14.28, 7.33], [-8.16, 14.28, 9.35], [-6.12, 12.24, 9.35], [-8.16, 12.24, 11.43], [-6.12, 14.28, 11.42], [-8.18, 14.3, 13.45], [-6.12, 12.24, 13.43], [-8.14, 12.25, 15.39], [-6.13, 14.29, 15.56], [-8.28, 14.18, 17.54], [-6.13, 12.24, 17.48], [-4.08, 4.08, 7.35], [-2.04, 6.12, 7.33], [-4.08, 6.12, 9.35], [-2.04, 4.09, 9.35], [-4.08, 4.08, 11.43], [-2.04, 6.12, 11.42], [-4.07, 6.12, 13.49], [-2.03, 4.09, 13.48], [-4.07, 4.06, 15.51], [-2.01, 6.13, 15.55], [-4.03, 6.08, 17.48], [-2.0, 4.07, 17.54], [-4.08, 8.16, 7.35], [-2.04, 10.2, 7.33], [-4.08, 10.2, 9.35], [-2.04, 8.17, 9.35], [-4.08, 8.16, 11.43], [-2.04, 10.2, 11.42], [-4.07, 10.18, 13.46], [-2.03, 8.17, 13.49], [-4.06, 8.18, 15.57], [-2.07, 10.22, 15.51], [-3.94, 10.31, 17.65], [-2.08, 8.1, 17.69], [-4.08, 12.24, 7.35], [-6.12, 6.12, 7.33], [-8.16, 6.12, 9.35], [-6.12, 4.09, 9.35], [-4.08, 12.24, 11.43], [-6.12, 6.12, 11.42], [-8.16, 6.11, 13.43], [-6.11, 4.08, 13.46], [-4.12, 12.23, 15.41], [-6.13, 6.1, 15.48], [-8.26, 6.12, 17.48], [-6.28, 4.25, 17.57], [-0.0, 0.0, 7.35], [-10.2, 10.2, 7.33], [0.0, 2.04, 9.35], [-10.2, 8.17, 9.35], [-0.0, 0.0, 11.43], [-10.2, 10.2, 11.42], [-0.02, 2.03, 13.48], [-10.22, 8.16, 13.45], [-8.16, 16.3, 15.55], [-10.2, 10.19, 15.51], [0.11, 2.05, 17.59], [-10.11, 8.3, 17.68], [-0.0, 4.08, 7.35], [2.04, 6.12, 7.33], [0.0, 6.12, 9.35], [2.04, 4.09, 9.35], [-0.0, 4.08, 11.43], [2.04, 6.12, 11.42], [-0.01, 6.13, 13.48], [2.02, 4.08, 13.46], [0.01, 4.09, 15.52], [2.02, 6.11, 15.54], [0.1, 6.04, 17.71], [-10.07, 12.09, 17.58], [-0.0, 8.16, 7.35], [-2.04, 2.04, 7.33], [0.0, 10.2, 9.35], [2.04, 8.17, 9.35], [-0.0, 8.16, 11.43], [-2.04, 2.04, 11.42], [0.02, 10.19, 13.48], [2.03, 8.15, 13.49], [-0.0, 8.19, 15.56], [-2.03, 2.06, 15.55], [-0.3, 10.3, 17.64], [2.08, 8.24, 17.56], [0.44, 4.4, 32.99], [-0.12, 10.25, 32.59], [-3.13, 4.66, 32.27], [-0.95, 5.75, 30.8], [0.35, 8.44, 30.32], [-2.43, 2.97, 29.97], [-0.21, 4.08, 28.56], [0.79, 6.62, 27.81], [-3.77, 4.34, 27.76], [-0.41, 6.03, 25.24], [-4.97, 3.74, 25.19], [-2.32, 3.03, 24.54], [-0.1, 4.17, 23.09], [-0.44, 10.07, 22.63], [-3.21, 4.58, 22.28], [-0.99, 5.76, 20.83], [1.7, 5.09, 20.08], [-2.87, 2.75, 20.06], [-1.19, 7.67, 32.99], [-5.83, 5.35, 32.59], [-4.76, 7.93, 32.27], [-2.58, 9.01, 30.8], [-1.28, 11.7, 30.32], [-4.06, 6.23, 29.97], [-1.84, 7.34, 28.56], [-0.84, 9.89, 27.81], [-5.41, 7.6, 27.76], [-2.04, 9.29, 25.24], [-6.6, 7.01, 25.19], [-3.96, 6.29, 24.49], [-1.74, 7.4, 23.09], [-6.15, 5.16, 22.65], [-4.89, 7.88, 22.25], [-2.64, 8.92, 20.81], [0.0, 8.24, 19.72], [-4.5, 5.94, 20.16], [-2.83, 10.93, 32.99], [-7.46, 8.62, 32.59], [-6.39, 11.19, 32.27], [-4.21, 12.28, 30.8], [-6.99, 6.81, 30.32], [-5.7, 9.5, 29.97], [-3.47, 10.6, 28.56], [-6.55, 4.99, 27.81], [-7.04, 10.87, 27.76], [-3.67, 12.56, 25.24], [-8.23, 10.27, 25.19], [-5.59, 9.55, 24.5], [-3.36, 10.65, 23.06], [-7.79, 8.47, 22.64], [-6.48, 11.15, 22.26], [-4.27, 12.22, 20.79], [-1.63, 11.43, 20.1], [-6.27, 9.25, 20.07], [-8.54, 6.04, 32.99], [-9.09, 11.88, 32.59], [-8.02, 14.45, 32.27], [-9.92, 7.38, 30.8], [-8.63, 10.07, 30.32], [-7.33, 12.76, 29.97], [-5.1, 13.87, 28.56], [-8.19, 8.26, 27.81], [-8.67, 14.13, 27.76], [-9.38, 7.66, 25.24], [2.37, 5.38, 25.19], [-7.21, 12.82, 24.51], [-4.98, 13.94, 23.06], [-9.41, 11.75, 22.65], [-8.07, 14.41, 22.27], [-9.94, 7.39, 20.77], [-7.26, 6.55, 20.05], [-7.75, 12.55, 20.1], [-10.17, 9.3, 32.99], [1.52, 6.98, 32.59], [-1.5, 1.4, 32.27], [0.68, 2.48, 30.8], [1.98, 5.18, 30.32], [3.28, 7.87, 29.97], [-10.81, 8.97, 28.56], [-9.82, 11.52, 27.81], [1.94, 9.24, 27.76], [1.22, 2.77, 25.24], [0.74, 8.64, 25.19], [3.39, 7.93, 24.5], [-10.7, 9.05, 23.04], [1.2, 6.85, 22.63], [-1.59, 1.41, 22.29], [0.57, 2.53, 20.8], [-9.09, 10.04, 19.99], [2.82, 7.69, 20.19]], "relaxed_positions_A": [[-8.16, 8.16, 7.35], [-6.12, 10.2, 7.33], [-8.16, 10.2, 9.35], [-6.12, 8.17, 9.35], [-8.16, 8.16, 11.43], [-6.12, 10.2, 11.42], [-8.16, 10.2, 13.44], [-6.1, 8.17, 13.47], [-8.16, 8.16, 15.42], [-6.1, 10.19, 15.58], [-8.1, 10.22, 17.44], [-6.21, 7.96, 17.56], [-8.16, 12.24, 7.35], [-6.12, 14.28, 7.33], [-8.16, 14.28, 9.35], [-6.12, 12.24, 9.35], [-8.16, 12.24, 11.43], [-6.12, 14.28, 11.42], [-8.17, 14.3, 13.45], [-6.12, 12.24, 13.44], [-8.14, 12.25, 15.41], [-6.13, 14.3, 15.55], [-8.25, 14.2, 17.55], [-6.14, 12.27, 17.53], [-4.08, 4.08, 7.35], [-2.04, 6.12, 7.33], [-4.08, 6.12, 9.35], [-2.04, 4.09, 9.35], [-4.08, 4.08, 11.43], [-2.04, 6.12, 11.42], [-4.06, 6.12, 13.5], [-2.04, 4.08, 13.48], [-4.08, 4.06, 15.54], [-2.01, 6.12, 15.57], [-4.01, 6.09, 17.53], [-1.98, 4.05, 17.57], [-4.08, 8.16, 7.35], [-2.04, 10.2, 7.33], [-4.08, 10.2, 9.35], [-2.04, 8.17, 9.35], [-4.08, 8.16, 11.43], [-2.04, 10.2, 11.42], [-4.07, 10.19, 13.47], [-2.04, 8.17, 13.5], [-4.06, 8.17, 15.57], [-2.08, 10.22, 15.55], [-4.03, 10.31, 17.65], [-2.08, 8.1, 17.71], [-4.08, 12.24, 7.35], [-6.12, 6.12, 7.33], [-8.16, 6.12, 9.35], [-6.12, 4.09, 9.35], [-4.08, 12.24, 11.43], [-6.12, 6.12, 11.42], [-8.16, 6.12, 13.44], [-6.11, 4.08, 13.47], [-4.12, 12.25, 15.43], [-6.14, 6.1, 15.52], [-8.26, 6.13, 17.49], [-6.31, 4.22, 17.61], [-0.0, 0.0, 7.35], [-10.2, 10.2, 7.33], [0.0, 2.04, 9.35], [-10.2, 8.17, 9.35], [-0.0, 0.0, 11.43], [-10.2, 10.2, 11.42], [-0.01, 2.05, 13.49], [-10.22, 8.16, 13.46], [-8.17, 16.31, 15.54], [-10.19, 10.2, 15.52], [0.05, 2.05, 17.58], [-10.12, 8.32, 17.68], [-0.0, 4.08, 7.35], [2.04, 6.12, 7.33], [0.0, 6.12, 9.35], [2.04, 4.09, 9.35], [-0.0, 4.08, 11.43], [2.04, 6.12, 11.42], [-0.01, 6.13, 13.48], [2.03, 4.09, 13.46], [0.02, 4.11, 15.51], [2.04, 6.11, 15.58], [0.13, 6.08, 17.71], [-10.07, 12.12, 17.59], [-0.0, 8.16, 7.35], [-2.04, 2.04, 7.33], [0.0, 10.2, 9.35], [2.04, 8.17, 9.35], [-0.0, 8.16, 11.43], [-2.04, 2.04, 11.42], [0.0, 10.2, 13.49], [2.03, 8.15, 13.49], [-0.01, 8.18, 15.57], [-2.03, 2.06, 15.58], [-0.27, 10.27, 17.67], [2.06, 8.27, 17.6], [0.46, 4.38, 33.12], [-0.09, 10.23, 32.72], [-3.1, 4.64, 32.4], [-0.92, 5.73, 30.93], [0.38, 8.42, 30.44], [-2.41, 2.95, 30.09], [-0.18, 4.06, 28.68], [0.82, 6.61, 27.94], [-3.75, 4.32, 27.89], [-0.38, 6.01, 25.36], [-4.94, 3.72, 25.32], [-2.29, 3.02, 24.64], [-0.09, 4.16, 23.2], [-0.44, 10.08, 22.75], [-3.18, 4.58, 22.39], [-0.97, 5.75, 20.96], [1.67, 5.06, 20.12], [-2.87, 2.71, 20.18], [-1.17, 7.65, 33.12], [-5.8, 5.33, 32.72], [-4.73, 7.91, 32.4], [-2.56, 8.99, 30.93], [-1.26, 11.69, 30.44], [-4.04, 6.21, 30.09], [-1.81, 7.32, 28.68], [-0.82, 9.87, 27.94], [-5.38, 7.59, 27.89], [-2.01, 9.27, 25.36], [-6.58, 6.99, 25.32], [-3.93, 6.28, 24.6], [-1.7, 7.39, 23.21], [-6.13, 5.12, 22.76], [-4.86, 7.85, 22.34], [-2.61, 8.9, 20.93], [-0.02, 8.22, 19.8], [-4.52, 5.9, 20.25], [-2.8, 10.91, 33.12], [-7.43, 8.6, 32.72], [-6.36, 11.17, 32.4], [-4.19, 12.26, 30.93], [-6.97, 6.79, 30.44], [-5.67, 9.48, 30.09], [-3.45, 10.58, 28.68], [-6.53, 4.97, 27.94], [-7.01, 10.85, 27.89], [-3.65, 12.54, 25.36], [-8.21, 10.25, 25.32], [-5.57, 9.53, 24.61], [-3.36, 10.61, 23.18], [-7.77, 8.42, 22.76], [-6.48, 11.11, 22.37], [-4.25, 12.17, 20.9], [-1.62, 11.39, 20.14], [-6.33, 9.2, 20.16], [-8.51, 6.02, 33.12], [-9.06, 11.86, 32.72], [-8.0, 14.43, 32.4], [-9.9, 7.36, 30.93], [-8.6, 10.05, 30.44], [-7.3, 12.74, 30.09], [-5.08, 13.85, 28.68], [-8.16, 8.24, 27.94], [-8.64, 14.11, 27.89], [-9.36, 7.64, 25.36], [2.4, 5.36, 25.32], [-7.18, 12.8, 24.61], [-4.95, 13.9, 23.17], [-9.41, 11.74, 22.77], [-8.04, 14.38, 22.38], [-9.91, 7.36, 20.9], [-7.27, 6.48, 20.08], [-7.77, 12.49, 20.2], [-10.14, 9.28, 33.12], [1.54, 6.96, 32.72], [-1.47, 1.38, 32.4], [0.71, 2.47, 30.93], [2.01, 5.16, 30.44], [3.3, 7.85, 30.09], [-10.79, 8.95, 28.68], [-9.79, 11.5, 27.94], [1.96, 9.22, 27.89], [1.25, 2.75, 25.36], [0.77, 8.62, 25.32], [3.42, 7.91, 24.59], [-10.67, 9.03, 23.17], [1.23, 6.82, 22.75], [-1.6, 1.39, 22.39], [0.59, 2.51, 20.96], [-9.14, 10.0, 20.04], [2.81, 7.66, 20.27]], "largest_force_eV_per_A": 0.023}, "run_times": ["structure search with the learned potential PET-MAD and D3 (186 atoms): 210 s on 16 vCPUs (Intel Xeon).", "r²SCAN+rVV10 relaxation of a slab in our DFT code, 5 runs (90 to 186 atoms): 28 to 673 s each on 16 vCPUs (AMD EPYC).", "r²SCAN+rVV10 single point of a slab in our DFT code, 5 runs (90 to 186 atoms): 21 to 388 s each on 16 vCPUs (AMD EPYC)."]}